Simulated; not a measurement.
{"material": "amorphous Ca₀.₇Al₀.₃O₀.₉₉N₀.₁₁ on GaN", "family": "amorphous insulators on GaN and silicon carbide", "design": {"channel": "GaN", "host": "Ca", "guest": "Al", "share": 0.3, "nitrogen": 0.1}, "what": "one cell of amorphous Ca₀.₇Al₀.₃O₀.₉₉N₀.₁₁", "formula": "Al16Ca38N6O53", "method": "Quenched from the melt with the learned potential PET-MAD, which also gave the vibrations, and relaxed with its cell in r²SCAN (our DFT code). The gap with vibrations is from one snapshot, so its difference from the gap at rest is noisy. A gap is at Γ. It passes over one filled level for every 20 anions, and up to as many empty ones that are spread over fewer than ten atoms. The optical permittivity is from r²SCAN in VASP.", "check_against_measurements": {"summary": "Barriers for holes were compared with 18 photoemission values from three groups, mostly of simple oxides on GaN. A change of insulator within one group's values was 0.63 eV off, against 1.03 eV for predicting no change, but among the metal oxides alone it was hardly better than predicting no change. Barriers for electrons failed the same check (1.6 eV off, no better than no change), and oxynitrides, the interface's own dipole and the other properties are unchecked.", "properties": {"barrier for holes": {"bar": "missed, with an error in a change of 0.63 eV, where 0.5 was allowed and predicting no change gives 1.03", "least_change_taken_as_resolved": "0.65 eV"}}, "failed": {"barrier for electrons": "an error in a change of 1.63 eV, against a bar of 0.50 and 1.60 for predicting no change"}}, "known_limit": "Against 12 measured cases on GaN and SiC, ten of this method's conduction edges were within about 0.8 eV, as often high as low. MgO's was about 3 eV too low, and that of an oxide of Al and Ti 1.5 eV too high. So a change in the barrier for electrons between insulators was no better than predicting none.", "caveats": ["By our own rule, a cell is partly crystallised if its cations' strongest Bragg peak is over half a perfect crystal's. Glassy ones have 0.15 to 0.4 of it, and some lie between.", "The hybrid's gaps of these glasses can miss those of real films by about 2 eV either way. Silica's is 9.9 eV against a measured 8.9 (Afanas'ev and Stesmans, 2000), and MgO's barriers on GaN are 2.3 eV for holes and 0.1 for electrons, against a measured 1.2 and 2.8 (Supardan and colleagues, 2019)."], "quench_ps": 13.8, "partly_crystallised": false, "gap_ev": {"r2scan": 2.542, "hse06": 3.352, "dielectric_dependent_pbe0": 4.545, "dielectric_dependent_pbe0_with_vibrations": 4.526}, "cations": {"Al": {"anions_around": 4.0, "median_bond_angstrom": 1.787}, "Ca": {"anions_around": 5.342, "median_bond_angstrom": 2.368}}, "largest_force_left_ev_angstrom": 0.042, "structure_from_learned_potential": {"lattice_angstrom": [[11.896, 0.0, 0.0], [0.0, 11.896, 0.0], [0.0, 0.0, 11.896]], "sites_fractional": [["Ca", 0.6298, 0.7566, 0.1454], ["Al", 0.7663, 0.1138, 0.6645], ["Al", 0.5342, 0.0888, 0.8154], ["Al", 0.8531, 0.592, 0.4092], ["Ca", 0.924, 0.9247, 0.5178], ["O", 0.8911, 0.137, 0.1691], ["O", 0.0296, 0.2746, 0.3209], ["O", 0.0291, 0.8022, 0.6224], ["Ca", 0.7211, 0.4099, 0.6277], ["Ca", 0.9466, 0.6386, 0.6516], ["O", 0.4579, 0.0314, 0.6976], ["O", 0.9156, 0.0831, 0.4051], ["Al", 0.7524, 0.0304, 0.9263], ["O", 0.3755, 0.978, 0.2714], ["O", 0.7045, 0.2638, 0.2482], ["O", 0.7126, 0.1443, 0.0224], ["O", 0.2099, 0.431, 0.1339], ["O", 0.9604, 0.8461, 0.1489], ["O", 0.1042, 0.3273, 0.6176], ["Al", 0.4871, 0.4911, 0.5803], ["O", 0.5388, 0.2352, 0.8137], ["Ca", 0.7307, 0.131, 0.4118], ["Al", 0.1976, 0.296, 0.9482], ["Al", 0.4002, 0.1228, 0.3216], ["Ca", 0.0722, 0.723, 0.4353], ["Ca", 0.5094, 0.1934, 0.5937], ["Ca", 0.7029, 0.303, 0.8945], ["O", 0.4304, 0.5689, 0.9541], ["Ca", 0.5918, 0.6051, 0.8735], ["Al", 0.5705, 0.5926, 0.3408], ["O", 0.5338, 0.1207, 0.3949], ["Ca", 0.5419, 0.3137, 0.3273], ["Ca", 0.334, 0.7734, 0.2579], ["O", 0.9013, 0.015, 0.9317], ["O", 0.5561, 0.4902, 0.7116], ["O", 0.5189, 0.7276, 0.3031], ["N", 0.2841, 0.1692, 0.4054], ["Ca", 0.5032, 0.2034, 0.0333], ["O", 0.7609, 0.9945, 0.571], ["Ca", 0.9726, 0.3297, 0.7678], ["O", 0.0238, 0.646, 0.8294], ["Ca", 0.4119, 0.728, 0.5251], ["O", 0.5492, 0.8478, 0.5175], ["Ca", 0.0385, 0.084, 0.0439], ["Ca", 0.5386, 0.9334, 0.3542], ["N", 0.6899, 0.0593, 0.7901], ["O", 0.3439, 0.5374, 0.5928], ["O", 0.4607, 0.8043, 0.0467], ["N", 0.468, 0.0178, 0.9366], ["Ca", 0.0267, 0.4281, 0.4515], ["Ca", 0.898, 0.6687, 0.1748], ["O", 0.8533, 0.4983, 0.5256], ["Ca", 0.4269, 0.3819, 0.835], ["O", 0.328, 0.2707, 0.6873], ["O", 0.7249, 0.6086, 0.3225], ["O", 0.1522, 0.8356, 0.3036], ["Ca", 0.165, 0.5524, 0.9861], ["Ca", 0.6966, 0.7768, 0.4283], ["O", 0.6995, 0.2212, 0.5825], ["Ca", 0.2014, 0.6129, 0.7365], ["O", 0.8691, 0.7296, 0.4759], ["O", 0.2136, 0.4437, 0.3953], ["O", 0.5519, 0.5878, 0.4875], ["N", 0.1182, 0.0142, 0.5821], ["O", 0.5743, 0.3828, 0.0062], ["Ca", 0.1682, 0.568, 0.2468], ["Ca", 0.4022, 0.4438, 0.1001], ["O", 0.1124, 0.5787, 0.5639], ["Al", 0.3657, 0.6918, 0.0024], ["Ca", 0.0938, 0.8081, 0.925], ["Ca", 0.687, 0.4611, 0.1351], ["O", 0.2704, 0.6682, 0.403], ["O", 0.2853, 0.6582, 0.121], ["O", 0.4905, 0.3623, 0.5093], ["Ca", 0.8829, 0.5527, 0.9294], ["O", 0.1427, 0.1993, 0.8212], ["O", 0.6876, 0.9091, 0.0021], ["Al", 0.1493, 0.8798, 0.6523], ["Ca", 0.3593, 0.8609, 0.7962], ["Ca", 0.0333, 0.1746, 0.5299], ["Ca", 0.2717, 0.0891, 0.7046], ["O", 0.8279, 0.3503, 0.0587], ["O", 0.5299, 0.4866, 0.249], ["O", 0.1677, 0.9305, 0.7959], ["Ca", 0.2162, 0.2742, 0.2429], ["N", 0.1838, 0.4197, 0.8452], ["O", 0.7025, 0.888, 0.2739], ["O", 0.1642, 0.9263, 0.064], ["O", 0.1033, 0.2505, 0.0516], ["O", 0.7308, 0.6249, 0.0381], ["O", 0.2735, 0.7966, 0.6394], ["Al", 0.2383, 0.5545, 0.4889], ["Al", 0.1967, 0.3171, 0.7336], ["Al", 0.0891, 0.9023, 0.191], ["Ca", 0.9998, 0.3849, 0.1458], ["O", 0.0856, 0.0477, 0.2386], ["O", 0.8174, 0.4282, 0.7929], ["O", 0.9047, 0.1689, 0.6865], ["O", 0.4167, 0.2188, 0.2075], ["N", 0.9801, 0.5736, 0.325], ["O", 0.2654, 0.7232, 0.8966], ["Al", 0.9799, 0.1403, 0.2874], ["Al", 0.7803, 0.2269, 0.1276], ["O", 0.5461, 0.7975, 0.8277], ["Ca", 0.297, 0.321, 0.508], ["Al", 0.5491, 0.8877, 0.9484], ["Ca", 0.8128, 0.9586, 0.1464], ["Ca", 0.0161, 0.0495, 0.7781], ["Ca", 0.2027, 0.0009, 0.3995], ["Ca", 0.6174, 0.9073, 0.6745], ["Ca", 0.3418, 0.9836, 0.0783], ["O", 0.3405, 0.2833, 0.9777], ["O", 0.0016, 0.5594, 0.0699]]}, "structure_after_r2scan": {"lattice_angstrom": [[11.796, -0.221, 0.325], [-0.221, 12.074, -0.24], [0.325, -0.24, 11.726]], "sites_fractional": [["Ca", 0.6417, 0.7659, 0.1266], ["Al", 0.7586, 0.1172, 0.6604], ["Al", 0.5225, 0.0979, 0.8225], ["Al", 0.8511, 0.5874, 0.4065], ["Ca", 0.9153, 0.9196, 0.4962], ["O", 0.8938, 0.1445, 0.1704], ["O", 0.0384, 0.2696, 0.3258], ["O", 0.0054, 0.7782, 0.6303], ["Ca", 0.7193, 0.4079, 0.6316], ["Ca", 0.9485, 0.6075, 0.6729], ["O", 0.4458, 0.0411, 0.7031], ["O", 0.918, 0.0861, 0.4049], ["Al", 0.7409, 0.0418, 0.9253], ["O", 0.3691, 0.9758, 0.2879], ["O", 0.713, 0.2792, 0.2508], ["O", 0.7089, 0.1582, 0.024], ["O", 0.186, 0.4098, 0.1312], ["O", 0.9724, 0.8434, 0.1127], ["O", 0.1104, 0.3216, 0.6363], ["Al", 0.4882, 0.5051, 0.5743], ["O", 0.54, 0.2435, 0.8209], ["Ca", 0.7369, 0.1376, 0.4068], ["Al", 0.2197, 0.3141, 0.0122], ["Al", 0.3949, 0.1169, 0.3497], ["Ca", 0.0692, 0.7163, 0.4405], ["Ca", 0.5044, 0.2016, 0.5996], ["Ca", 0.7066, 0.3103, 0.8978], ["O", 0.4403, 0.5752, 0.9292], ["Ca", 0.5891, 0.6363, 0.838], ["Al", 0.5685, 0.596, 0.3361], ["O", 0.5355, 0.1233, 0.4014], ["Ca", 0.5418, 0.3126, 0.331], ["Ca", 0.3412, 0.7762, 0.2371], ["O", 0.8899, 0.0253, 0.932], ["O", 0.5591, 0.5055, 0.7022], ["O", 0.527, 0.7249, 0.287], ["N", 0.2795, 0.1553, 0.4509], ["Ca", 0.5082, 0.2225, 0.0451], ["O", 0.7573, 0.9953, 0.5672], ["Ca", 0.9704, 0.3157, 0.7835], ["O", 0.0396, 0.62, 0.8367], ["Ca", 0.4043, 0.742, 0.5181], ["O", 0.5438, 0.8605, 0.5003], ["Ca", 0.0867, 0.0693, 0.9695], ["Ca", 0.5467, 0.94, 0.3373], ["N", 0.6794, 0.066, 0.7904], ["O", 0.3415, 0.5441, 0.5883], ["O", 0.4635, 0.7989, 0.0457], ["N", 0.4572, 0.0299, 0.9505], ["Ca", 0.0251, 0.4235, 0.4592], ["Ca", 0.9064, 0.6825, 0.19], ["O", 0.8447, 0.5119, 0.5331], ["Ca", 0.4305, 0.3872, 0.8312], ["O", 0.3279, 0.2671, 0.7022], ["O", 0.724, 0.597, 0.3244], ["O", 0.1427, 0.8167, 0.2808], ["Ca", 0.1642, 0.5436, 0.9706], ["Ca", 0.6943, 0.7786, 0.4135], ["O", 0.6974, 0.222, 0.5823], ["Ca", 0.209, 0.6342, 0.7238], ["O", 0.8741, 0.7368, 0.4303], ["O", 0.2224, 0.4355, 0.3921], ["O", 0.544, 0.6084, 0.4848], ["N", 0.096, 0.984, 0.5697], ["O", 0.5936, 0.3948, 0.022], ["Ca", 0.1673, 0.5692, 0.2375], ["Ca", 0.4285, 0.4782, 0.0956], ["O", 0.1138, 0.5739, 0.56], ["Al", 0.37, 0.6918, 0.9883], ["Ca", 0.079, 0.7875, 0.9398], ["Ca", 0.7032, 0.4663, 0.1529], ["O", 0.2709, 0.6683, 0.3936], ["O", 0.2998, 0.6366, 0.1109], ["O", 0.4922, 0.3701, 0.5145], ["Ca", 0.8903, 0.5362, 0.9498], ["O", 0.1225, 0.1502, 0.7872], ["O", 0.6769, 0.9198, 0.9976], ["Al", 0.1239, 0.8655, 0.6571], ["Ca", 0.327, 0.8893, 0.8222], ["Ca", 0.0416, 0.166, 0.534], ["Ca", 0.2645, 0.0805, 0.6473], ["O", 0.845, 0.3548, 0.0557], ["O", 0.5266, 0.4803, 0.2569], ["O", 0.1256, 0.9137, 0.8054], ["Ca", 0.2247, 0.2779, 0.2627], ["N", 0.1563, 0.3693, 0.8859], ["O", 0.7177, 0.8899, 0.261], ["O", 0.1861, 0.9211, 0.0507], ["O", 0.1899, 0.1844, 0.0726], ["O", 0.759, 0.6317, 0.0602], ["O", 0.2607, 0.8039, 0.6447], ["Al", 0.2425, 0.5542, 0.4786], ["Al", 0.1891, 0.2823, 0.761], ["Al", 0.0956, 0.8989, 0.1735], ["Ca", 0.991, 0.4009, 0.175], ["O", 0.0864, 0.0334, 0.2413], ["O", 0.8244, 0.4341, 0.7896], ["O", 0.8975, 0.1698, 0.6826], ["O", 0.4082, 0.2016, 0.2268], ["N", 0.981, 0.549, 0.3247], ["O", 0.2645, 0.7199, 0.8946], ["Al", 0.9871, 0.1365, 0.2811], ["Al", 0.79, 0.2328, 0.1263], ["O", 0.529, 0.8153, 0.8208], ["Ca", 0.2904, 0.332, 0.5323], ["Al", 0.5344, 0.9004, 0.9522], ["Ca", 0.8335, 0.9641, 0.1224], ["Ca", 0.9771, 0.0238, 0.7545], ["Ca", 0.1913, 0.9823, 0.3907], ["Ca", 0.597, 0.9211, 0.6664], ["Ca", 0.3189, 0.0476, 0.1045], ["O", 0.3672, 0.3279, 0.0005], ["O", 0.0166, 0.5715, 0.0832]]}, "run_times": ["r²SCAN and HSE06 on the channel's crystal in our DFT code (4 atoms): 11 s on 16 vCPUs (Intel Xeon).", "melt, quench and vibrations of the glass with PET-MAD, 6 runs (113 atoms): 2,043 to 2,479 s each on 4 vCPUs (AMD EPYC).", "r²SCAN relaxation of the glass in our DFT code, 6 runs (113 atoms): 117 to 490 s each on 16 vCPUs (Intel Xeon).", "levels of the glass in our DFT code, once with HSE06 and twice with dielectric-dependent PBE0, 6 runs (113 atoms): 355 to 992 s each on 16 vCPUs (Intel Xeon).", "melt and quench of the insulator on the channel with PET-MAD, 10 runs (302 atoms): 998 to 2,071 s each on 16 vCPUs (AMD EPYC, Intel Xeon).", "r²SCAN relaxation of the stack in our DFT code, 10 runs (392 atoms): 447 to 1,604 s each on 16 vCPUs (Intel Xeon)."]}